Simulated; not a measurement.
{"formula": "NiFeTeO6", "space_group": "P4_2nm", "property": "band gap", "method": {"name": "HSE06, without phonons or spin–orbit coupling, but for the values that name the coupling", "program": "dft", "known_error": "In our tests on 44 magnetic insulators of 3d metals, HSE06 missed the measured gap, mostly an edge of absorption, by 0.7 eV on average, and was usually too wide."}, "notes": ["Whether the gap is direct is judged in the zone of the magnetic cell, which is twice as large as the crystal's primitive cell and folds its bands.", "HSE06 can hold up moments and open a false gap in a compound that is really a metal, as many with one d electron or a mixed valence are.", "That is with the moments along c, and is only an estimate, since a magnet's band edges may be other states in the two methods.", "The remaining notes are on the crystal's structure and ground state.", "r²SCAN+U can choose the wrong magnetic order, or give one to a crystal that really has none."], "caution": "The crystal's structure or ground state is in some doubt; see the notes after the results.", "structure": {"cell": {"a": 4.607, "c": 8.942}, "sites": [["Ni", "2a", 0, 0, 0], ["Fe", "2a", 0, 0, 0.3323], ["Te", "2a", 0, 0, 0.665], ["O", "4c", 0.1914, 0.1914, 0.5043], ["O", "4c", 0.1893, 0.1893, 0.8325], ["O", "4c", 0.1991, 0.1991, 0.1667]], "relaxed_in": "r²SCAN+U (U = 2.4 eV on Ni and 2.5 eV on Fe)", "starting_structure": "a calculated one from the Alexandria database"}, "values": {"band_gap_eV": 1.45, "gap_type": "indirect", "least_direct_gap_eV": 1.5, "band_gap_with_spin_orbit_eV": 1.45, "sizes_of_the_largest_moments_within_atomic_spheres_μB": {"Fe": 4.0, "Ni": 1.1}}, "ground_state": {"method": "r²SCAN+U", "program": "dft", "energy_above_hull_meV_per_atom": 49, "band_gap_eV": 0.29, "band_gap_with_spin_orbit_eV": 0.28, "magnetic_order": "antiferromagnetic", "kind_of_order_is_decided_in_this_method": false}, "notes_on_the_results": {"notes": ["Spin–orbit coupling doesn't change the gap in r²SCAN+U on this structure, and so is taken not to change HSE06's.", "The coupling changes the ground state's gap, and its direct gaps on average, by so little that the bands are taken not to be inverted by it.", "The remaining notes are on the crystal's structure and ground state.", "The ground state's band edges weren't searched for again with spin–orbit coupling, so its gap with that may be too wide."]}, "run_times": {"this_property": ["HSE06 single point with band energies, 2 runs (36 atoms, 32 k-points, spin-polarised): 93 s (bands at 4 k-points) and 2.3 min (bands at 6 k-points) on 32 vCPUs (AMD EPYC)."]}}